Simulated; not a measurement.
{"formula": "Sr2ScTaS6", "space_group": "P2_1/c", "property": "spin–orbit splittings at the band edges", "method": {"name": "r²SCAN with spin–orbit coupling", "program": "dft", "known_error": "In our tests on 11 semiconductors with no atom heavier than tellurium, r²SCAN's split-off energies were typically 5% under the measured ones (in Carrier and Wei, arXiv:cond-mat/0403409), while its gaps are usually too narrow, and its spin splittings have had only one test against measurement (Sakano et al., arXiv:1205.3005)."}, "notes": ["The bands, and so the gap, were made self-consistent with spin–orbit coupling, with no atom moved.", "The crystal has an inversion, which with time reversal keeps every level twofold, so no band's spins are split.", "The remaining notes are on the crystal's structure and ground state.", "The gap in r²SCAN is typically 20 to 30% too narrow, by our tests.", "With spin–orbit coupling a gap in r²SCAN is usually too narrow, so it needn't be nearer the real one than the gap without."], "caution": "Some of these results are doubtful; see the notes after them.", "structure": {"cell": {"a": 6.684, "b": 7.028, "c": 11.73, "beta": 124.59}, "sites": [["Sr", "4e", 0.2734, 0.0776, 0.75], ["Sc", "2a", 0, 0, 0], ["Ta", "2d", 0.5, 0, 0.5], ["S", "4e", 0.1662, 0.0139, 0.2561], ["S", "4e", 0.2465, 0.6918, 0.0456], ["S", "4e", 0.3574, 0.2049, 0.0457]], "relaxed_in": "r²SCAN", "starting_structure": "a calculated one from the Alexandria database"}, "values": {"r²SCAN_gap_without_the_coupling_eV": 1.25, "r²SCAN_gap_with_the_coupling_eV": 1.15, "valence_top_at": "Γ", "conduction_bottom_at": "Γ", "valence_spin_splitting_meV": 0, "valence_spin_splitting_coefficient_α_eV_Å": 0, "conduction_spin_splitting_meV": 0, "conduction_spin_splitting_coefficient_α_eV_Å": 0}, "ground_state": {"method": "r²SCAN", "program": "dft", "energy_above_hull_meV_per_atom": 33, "magnetic_order": "none"}, "notes_on_the_results": {"notes": ["Without the coupling, the valence edge at Γ has three levels within 32 meV. With it, the second pair of levels there lies 20 meV lower than the first, and the third 164 meV lower. The closest fit to one threefold level has a split-off energy of 152 meV. That doesn't count as a value, since without the coupling another level lies only 233 meV beyond them, and may be among those pairs.", "Without the coupling, the conduction edge isn't a threefold level that lies clear of the other bands, so it gets no split-off energy."]}, "run_times": {"this_property": ["r²SCAN+SOC single point with band energies (20 atoms, 24 k-points, with a search for the band edges over many further k-points): 25 s on 16 vCPUs (AMD EPYC)."]}}